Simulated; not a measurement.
{"formula": "AgCoPaO4", "space_group": "Imma", "property": "magnetic ordering temperature, exchange couplings and magnons", "method": {"name": "r²SCAN+U (U = 2.3 eV on Co) fit to collinear orders' energies, with a classical Monte Carlo", "program": "The DFT code and UppASD 6.0.2", "known_error": "On oxides and fluorides with a U it was mostly too low, and came within a quarter of the measured ordering temperature for 7 of 9 in our first test but only 1 of 11 in a second, where it gave 0.1 to 2 times the measured one, and it was far too high for a ferromagnetic iodide."}, "notes": ["These values belong to the calculated collinear order, which may well not be the real one, and another order would have others.", "The couplings are from the energies of collinear orders, with the relaxed crystal held. 14 runs were made, in cells of up to 28 atoms. The k-meshes have 24 to 48 points.", "The Curie–Weiss temperature is much rougher than an ordering temperature, and can have the wrong sign where couplings compete.", "A coupling's neighbours are the number of such pairs that an atom of its first site has, on average.", "With the same couplings, quantum spins S would have mean-field and Curie–Weiss temperatures (S + 1)/S times as large as these classical ones.", "With a U the couplings and magnons may still be too strong. Classical spins order too low, which can hide that in the temperature.", "The values leave out spin–orbit coupling.", "The remaining notes are on the crystal's structure and ground state.", "Few compounds of Pa have been made, so a missing competing phase is likelier than usual.", "In our tests on oxides, the gap in r²SCAN with a U missed measured ones by 0.5 eV on average, and was about as often too wide as too narrow.", "r²SCAN+U can choose the wrong magnetic order, or give one to a crystal that really has none."], "caution": "Some of these results are doubtful; see the notes after them.", "structure": {"cell": {"a": 6.079, "b": 7.135, "c": 9.083}, "sites": [["Ag", "4e", 0, 0.25, 0.6742], ["Co", "4c", 0.25, 0.25, 0.25], ["Pa", "4a", 0, 0, 0], ["O", "8h", 0, 0.0475, 0.2323], ["O", "8i", 0.2186, 0.25, 0.0074]], "relaxed_in": "r²SCAN+U (U = 2.3 eV on Co)", "starting_structure": "a calculated one from the Alexandria database"}, "values": {"neel_temperature_K": null, "mean_field_temperature_K": null, "curie_weiss_temperature_K": -17, "model_keeps_the_order": null, "magnon_bandwidth_meV": null, "mean_spins_with_what_they_induce_μB": {"Co": 3.0}, "chief_couplings": [{"pair": "Co–Co", "distance_Å": 3.04, "neighbours": 2, "spins": "opposed", "J_meV": -1.05}, {"pair": "Co–Co", "distance_Å": 5.77, "neighbours": 4, "spins": "parallel", "J_meV": 0.13}, {"pair": "Co–Co", "distance_Å": 6.08, "neighbours": 2, "spins": "parallel", "J_meV": -0.55}, {"pair": "Co–Co", "distance_Å": 6.53, "neighbours": 4, "spins": "opposed", "J_meV": -0.23}, {"pair": "Co–Co", "distance_Å": 6.53, "neighbours": 4, "spins": "opposed", "J_meV": -0.11}, {"pair": "Co–Co", "distance_Å": 7.13, "neighbours": 2, "spins": "parallel", "J_meV": -0.15}]}, "ground_state": {"method": "r²SCAN+U", "program": "dft", "energy_above_hull_meV_per_atom": 156, "magnetic_order": "antiferromagnetic"}, "notes_on_the_results": {"notes": ["They are fitted to E = −Σ J e·e over pairs of unit vectors, so a positive J favours parallel spins. There are 6 couplings, out to 7.1 Å, which take in those of longer bonds. The fit misses the energies by 0.05 meV per spin, where those energies span 3.5 meV per spin. So large a misfit could hide weak couplings that matter, so the results are rough.", "All of one atom's couplings add up to: Co +2.57 meV. In such a sum each counts as positive where it favours this order. In the model, parallel spins lie 3.4 meV per spin above this order, with the structure held.", "Cooled in UppASD, the model ends in a spiral or canted state, 0.05 meV per spin below this order. That gain is 3.7% of the cooled state's energy. In that state the Co–Co pairs at 3.04 Å that are opposed in this order have a mean cosine of −0.77, and the Co–Co pairs at 6.08 Å that are parallel in this order have a mean cosine of +0.17. The gain is under twice what the fit misses its own energies by, so it doesn't show which state is really lower.", "In a classical Monte Carlo (UppASD) the cooled state orders at 4.9 K, against 10 K in mean field. Since that state isn't the collinear order that was calculated, neither of its temperatures is given as a value."]}, "run_times": {"this_property": ["r²SCAN+U single point, 5 runs (spin-polarised): from 39 s (14 atoms, 48 k-points) to 2.8 min (28 atoms, 24 k-points) on 4 vCPUs (Intel Xeon), summing to 9.7 min.", "r²SCAN+U single point, 9 runs (28 atoms, spin-polarised): from 20 s (30 k-points) to 70 s (24 k-points) on 16 vCPUs (Intel Xeon), summing to 7.8 min.", "UppASD, classical Heisenberg Monte Carlo temperature scan with the model's ground state (4 spins and 36 couplings per cell, supercells of some thousands of spins): 34 s on 16 vCPUs (AMD EPYC).", "Together these used 2.9 vCPU-hours."]}}